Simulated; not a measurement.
{"formula": "Na2NpGeTe4", "space_group": "P2/m", "property": "magnetic ground state among collinear orders", "method": {"name": "r²SCAN+rVV10", "program": "dft", "known_error": "On compounds of Ce, Yb and the actinides in our tests, it told rightly whether a magnet has a net moment or is an antiferromagnet in 29 of 41, and gave moments to 30 of 43 that have no magnetic order."}, "notes": ["The moments are spins alone, and a site's is that within a sphere whose radius is about 0.4 of its atom's shortest bond.", "A label such as Te1 counts that element's sites, in the structure's order.", "The values with spin–orbit coupling rest on a further run, with no atom moved and the spins started along c. All the others leave it out. A small change in an actinide's spin doesn't show that the coupling matters little.", "A partly filled 5f shell has several states in r²SCAN, and a calculation can end in one that is up to 0.1 eV per atom above the lowest, with another gap and another ranking of the magnetic orders.", "The moments on neptunium are the spins alone, without the orbital moment, which opposes the spin and is usually as large or larger. The real moments on neptunium, and their order, may be quite different, or they may vanish."], "caution": "Some of these results are doubtful; see the notes after them.", "structure": {"cell": {"a": 7.641, "b": 4.391, "c": 7.681, "beta": 108.69}, "sites": [["Na", "1a", 0, 0, 0], ["Na", "1e", 0.5, 0.5, 0], ["Np", "1f", 0, 0.5, 0.5], ["Ge", "1g", 0.5, 0, 0.5], ["Te", "2m", 0.249, 0, 0.7311], ["Te", "2n", 0.2591, 0.5, 0.2758]], "relaxed_in": "r²SCAN+rVV10", "starting_structure": "a calculated one from the Alexandria database"}, "values": {"magnetic_order": "antiferromagnetic", "kind_of_order_is_decided_in_this_method": true, "net_moment_μB_per_formula_unit": 0.0, "site_moments_μB": {"Np": [3.29, -3.29], "Te1": [0.07, -0.07], "Te2": [0.06, -0.06]}, "with_spin_orbit": {"sizes_of_spin_moments_μB": {"Np": 3.11}}, "without_it_on_the_same_k_points": {"sizes_of_spin_moments_μB": {"Np": 3.29}}, "list_of_orders": [{"order": "the ground state's order (spins opposed in none of the Np–Np pairs at 4.39 Å, all at 7.64 Å and all at 7.68 Å)", "energy_meV_per_magnetic_atom": -6.5}, {"order": "spins opposed in none of the Np–Np pairs at 4.39 Å, all at 7.64 Å and none at 7.68 Å", "energy_meV_per_magnetic_atom": -4.5}, {"order": "spins opposed in all of the Np–Np pairs at 4.39 Å, all at 7.64 Å and none at 7.68 Å", "energy_meV_per_magnetic_atom": -2.8}, {"order": "spins opposed in none of the Np–Np pairs at 4.39 Å, none at 7.64 Å and all at 7.68 Å", "energy_meV_per_magnetic_atom": -2.6}, {"order": "parallel spins", "energy_meV_per_magnetic_atom": 0}]}, "ground_state": {"method": "r²SCAN+rVV10", "program": "dft", "energy_above_hull_meV_per_atom": 65}, "notes_on_the_results": {"notes": ["By their coarse meshes of k-points, the list's energies can be several meV off.", "Spins are parallel out to 4.39 Å, and opposed in all of the Np–Np pairs at 7.64 Å and in all at 7.68 Å. The spins form alternating (1 0 −1) layers, 6.2 Å apart.", "This is the lowest state found from eight collinear starts. The list's distances and energies, per Np, are from rougher runs with fewer k-points, on the structure relaxed from parallel spins. With the full k-points, and relaxed only where that promised a gain, this state lies 6.4 meV per Np below parallel spins. Relaxing this order promised next to no gain, so its structure is the one to which the parallel start relaxed. The list leaves out further states, from −2.3 up.", "In r²SCAN+rVV10, a gap as narrow as this crystal's is often half the real one, or less."]}}